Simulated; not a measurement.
{"formula": "Sc5Rh2PdIn2", "space_group": "P4/mbm", "property": "orbital make-up of the electronic states", "method": {"name": "r²SCAN, with Löwdin's projections of the states", "program": "our DFT code", "known_error": "In our tests on 61 crystals, our DFT code and VASP agreed within 0.05 eV on a centre and 1 point on a share nine times in ten, but another choice of orbitals often changes a share by 10 to 60% of itself, and typically moves a centre by 0.1 eV, or by 0.3 for an early metal's d and 0.7 for a metal's p."}, "notes": ["Our DFT code projects the states on free atoms' orbitals, made orthogonal by Löwdin's method, and our own script averages over energy, so counts and shares are approximate.", "A shell's centre is the mean energy of the middle 80% of its filled states, over all its element's atoms, and its marks are the means around their 10% and 90% points. Its count includes its share of the bonds, so a formally empty shell has one too.", "Energies are from the Fermi level, and states are counted down to −12 eV, or −17 for Sc 3d, In 5s and In 5p. A shell may have gaps between its marks, so its centre is a mean and needn't be a level. Weight in a distant band can pull a mark far out, and the centre too.", "Densities of states are of both spins, and are converged to about 5%, except beside narrow peaks and in dips. Those at the Fermi level are averaged over about 0.1 eV, so beside a steep edge they take in its tail.", "The rest of the states lies in shells that aren't named, such as most elements' outer s, or in no orbital, as between the atoms. Most metals' empty p shells aren't projected on, so their neighbours' counts and shares take in part of that weight.", "The d shell of Sc is wide enough to take in part of the neighbours' states, so its weight in the filled states and at the Fermi level can be too high.", "These states are calculated without spin–orbit coupling, which would split In 5p."], "structure": {"cell": {"a": 10.978, "c": 3.351}, "sites": [["Sc", "2c", 0, 0.5, 0.5], ["Sc", "8j", 0.0721, 0.1973, 0.5], ["Rh", "4g", 0.3662, 0.8662, 0], ["Pd", "2a", 0, 0, 0], ["In", "4g", 0.1722, 0.6722, 0]], "relaxed_in": "r²SCAN", "starting_structure": "a calculated one from the Alexandria database"}, "values": {"filled_shells": {"Sc 3d": {"electrons_per_atom": 1.8, "centre_eV": -2.09, "lower_mark_eV": -4.2, "upper_mark_eV": -0.3}, "Rh 4d": {"electrons_per_atom": 8.4, "centre_eV": -2.88, "lower_mark_eV": -3.8, "upper_mark_eV": -1.7}, "Pd 4d": {"electrons_per_atom": 9.3, "centre_eV": -3.66, "lower_mark_eV": -4.2, "upper_mark_eV": -2.7}, "In 5s": {"electrons_per_atom": 1.3, "centre_eV": -5.69, "lower_mark_eV": -7.3, "upper_mark_eV": -1.9}, "In 5p": {"electrons_per_atom": 2.5, "centre_eV": -2.4, "lower_mark_eV": -5.1, "upper_mark_eV": -0.6}}, "states_at_the_fermi_level_per_eV_per_atom": 0.64, "mean_states_per_eV_per_atom_in_ranges_from_the_fermi_level": {"−1.5 to 0 eV": 0.57, "−0.3 to 0 eV": 0.53, "0 to 0.3 eV": 0.49, "0 to 1.5 eV": 0.75}, "shares_at_the_fermi_level_percent": {"Sc 3d": 58, "In 5p": 10, "Rh 4d": 8, "In 5s": 2, "Pd 4d": 1, "the rest": 21}, "states_at_the_fermi_level_per_eV_per_atom_of_its_element": {"Sc 3d": 0.74, "Rh 4d": 0.24, "Pd 4d": 0.088, "In 5s": 0.057, "In 5p": 0.32}}, "ground_state": {"method": "r²SCAN", "program": "our DFT code", "energy_above_hull_meV_per_atom": 111, "magnetic_order": "none"}, "notes_on_the_results": {"notes": ["Within 1.5 eV of the Fermi level the density of states, per eV and atom and averaged over about 0.1 eV, is highest (1.05) at +0.85 eV. Within 1.5 eV of the Fermi level it is lowest (0.38) at −0.35 eV."]}, "run_times": {"this_property": ["Our DFT code, r²SCAN single point with density of states (20 atoms, 176 k-points, 720-point k-mesh for the density of states): 79 s on 16 vCPUs (Intel Xeon)."]}}